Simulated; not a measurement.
{"formula": "PtGeSe4", "space_group": "C2/m", "property": "lattice thermal conductivity", "of": {"temperature_K": 300}, "method": {"name": "the phonons' Boltzmann equation with three-phonon, four-phonon and isotope scattering, and wave-like tunnelling between branches, on forces from r²SCAN+rVV10", "program": "The DFT code, phono3py 4.13 and FourPhonon 1.3, with our own scripts for the force constants", "known_error": "In our test of r²SCAN+rVV10 near 300 K on 14 crystals of layers or chains, and none of molecules, it was typically a factor of 1.4 from the measured value, and mostly too high."}, "notes": ["The conductivity is a mean over directions, for the perfect lattice as it is at 0 K, whether or not that survives to this temperature.", "The force constants were fitted to the forces in 244 randomly displaced supercells, with Born charges found by perturbation theory with r²SCAN.", "Across weak bonds the value is the least sure: in three layered crystals, other random supercells moved it by 11 to 24%, and the ratio of the best direction to the worst by up to 37%.", "The strongest bonds set the cubic forces' share, which says little of a loosely held atom.", "The carriers' medians are weighted by the heat that each mode carries, and that of the free path needn't be the product of the other two. These medians follow whichever modes still carry the heat, so more scattering can raise them.", "The carriers' speed along a direction is only its part that way, and the figures that name no direction are of the mean.", "Branches are counted from the lowest at each wavevector.", "The phonons' mesh has 2,090 wavevectors, and a listed mode's share of the heat is that of all its equivalent wavevectors together. The modes nearest Γ also stand for the longer waves that the mesh misses, so their shares, and those of the lowest frequencies, depend on the mesh.", "Tunnelling between branches is in the conductivity, and is left out of the shares of the heat and of the medians.", "The grains' walls are taken to scatter every phonon. The values by axis within one grain include tunnelling.", "The crystal is taken as perfectly ordered, and any mixing of its elements on one kind of site, as in a solid solution, would usually lower the conductivity, and greatly if their masses differ widely.", "An element's sites are numbered in the order in which the structure lists them.", "Wavevectors q are in the reciprocal axes of the conventional cell.", "The values leave out spin–orbit coupling."], "caution": "The crystal's structure or ground state is in some doubt; see the notes after the results.", "structure": {"cell": {"a": 11.786, "b": 3.66, "c": 6.29, "beta": 100.46}, "sites": [["Pt", "2a", 0, 0, 0], ["Ge", "2d", 0, 0.5, 0.5], ["Se", "4i", 0.124, 0, 0.368], ["Se", "4i", 0.382, 0, 0.1223]], "relaxed_in": "r²SCAN+rVV10", "starting_structure": "a calculated one from the Alexandria database"}, "values": {"conductivity_W_per_m_K": 15, "conductivity_by_axis_W_per_m_K": {"a": 2.6, "b": 21, "c": 21}, "principal_conductivities_W_per_m_K": [2.0, 21, 21], "isotopically_pure_conductivity_W_per_m_K": 15, "conductivity_in_100_nm_grains_W_per_m_K": 8.3, "conductivity_by_axis_within_one_100_nm_grain_W_per_m_K": {"a": 1.2, "b": 13, "c": 11}, "frequency_below_which_heat_is_carried_in_100_nm_grains_cm-1": {"50%": 69, "90%": 132}, "percent_of_heat_by_the_lowest_three_branches_in_100_nm_grains": 67, "lattice_thermal_diffusivity_mm2_per_s": 8.4, "isochoric_heat_capacity_MJ_per_m3_K": 1.76, "heat_carriers": {"median_free_path_nm": 65, "median_speed_km_per_s": 2.3, "median_lifetime_ps": 23, "percent_of_heat_capacity_that_carries_half_the_heat": 3.5}, "heat_carriers_along_the_best_direction": {"median_speed_km_per_s": 2.0, "median_lifetime_ps": 26, "percent_of_heat_capacity_that_carries_half_the_heat": 1.8}, "heat_carriers_along_the_worst_direction": {"median_speed_km_per_s": 1.2, "median_lifetime_ps": 96, "percent_of_heat_capacity_that_carries_half_the_heat": 0.13}, "frequency_below_which_heat_is_carried_cm-1": {"50%": 57, "90%": 118}, "percent_of_heat_by_frequency_cm-1": {"0 to 20": 8, "20 to 40": 22, "40 to 60": 22, "60 to 80": 18, "80 to 100": 13, "100 to 120": 8, "120 to 140": 5, "over 140": 5}, "percent_of_heat_by_branch": {"1": 18, "2": 25, "3": 34, "4": 10, "5": 8, "6": 2, "7 to 18": 4}, "modes_that_carry_the_most_heat": [{"branch": 3, "at": "q = (0, 0, 1/11)", "equivalent_wavevectors": 2, "frequency_cm-1": 23, "speed_km_per_s": 4.7, "lifetime_ps": 190, "percent_of_heat": 1.5}, {"branch": 3, "at": "q = (1/5, 0, −1/11)", "equivalent_wavevectors": 2, "frequency_cm-1": 24, "speed_km_per_s": 4.4, "lifetime_ps": 160, "percent_of_heat": 1.3}, {"branch": 3, "at": "q = (1/5, 1/19, 0)", "equivalent_wavevectors": 4, "frequency_cm-1": 23, "speed_km_per_s": 4.0, "lifetime_ps": 100, "percent_of_heat": 1.2}, {"branch": 3, "at": "q = (0, 1/19, 1/11)", "equivalent_wavevectors": 4, "frequency_cm-1": 32, "speed_km_per_s": 4.5, "lifetime_ps": 65, "percent_of_heat": 0.9}, {"branch": 3, "at": "q = (0, 1/19, 0)", "equivalent_wavevectors": 2, "frequency_cm-1": 21, "speed_km_per_s": 4.4, "lifetime_ps": 120, "percent_of_heat": 0.8}, {"branch": 2, "at": "q = (0, 1/19, 1/11)", "equivalent_wavevectors": 4, "frequency_cm-1": 19, "speed_km_per_s": 2.8, "lifetime_ps": 160, "percent_of_heat": 0.8}, {"branch": 2, "at": "q = (0, 1/19, 0)", "equivalent_wavevectors": 2, "frequency_cm-1": 14, "speed_km_per_s": 2.9, "lifetime_ps": 240, "percent_of_heat": 0.7}, {"branch": 3, "at": "q = (1/5, 0, 1/11)", "equivalent_wavevectors": 2, "frequency_cm-1": 25, "speed_km_per_s": 4.2, "lifetime_ps": 130, "percent_of_heat": 0.7}], "heat_capacity_weighted_anharmonic_linewidth_percent_of_frequency": 0.64, "cubic_forces_at_classical_thermal_displacements_percent_of_harmonic": 15, "four_phonon_percent_of_heat_carrying_phonons_scattering": 5, "tunnelling_percent_of_conductivity": 1}, "ground_state": {"method": "r²SCAN+rVV10", "program": "dft", "energy_above_hull_meV_per_atom": 0, "magnetic_order": "none"}, "notes_on_the_results": {"notes": ["The direction of the lowest principal value lies along the normal to b and c.", "The conductivity would be 6% higher without four-phonon scattering, and 8% lower in the relaxation-time approximation.", "Our own correction for the longest sound waves, which phono3py's mesh samples poorly, gives 6% of the conductivity.", "By the fitted force constants, the lowest optical mode at Γ is 101 cm⁻¹, with 51% of its kinetic energy on Se (34% on Se1 and 18% on Se2), 24% on Ge and 24% on Pt; and the lowest mode of the waves that double the cell, at the zone-boundary point q = (1, 0, 0), is 25 cm⁻¹, moving the atoms mostly along b, with 53% of its kinetic energy on Se (27% on Se1 and 26% on Se2), 34% on Pt and 13% on Ge. Under 40 cm⁻¹ the fit can be off by tens of cm⁻¹, and can hide a weak instability. A mode can be low because its atoms are heavy, so these shares needn't show which atom is held most loosely.", "A separate calculation of its harmonic spectrum, by frozen waves, found no imaginary mode at its own wavevectors.", "The remaining notes are on the crystal's structure and ground state.", "At its size, the gap in r²SCAN+rVV10 is typically 20 to 40% too narrow, by our tests, and can be under half the real one."]}, "run_times": {"this_property": ["Drawing of randomly displaced supercells: 2 s on 4 vCPUs (AMD EPYC).", "r²SCAN+rVV10 single point, 148 runs: from 8 s (18 atoms, 12 k-points) to 30 s (30 atoms, 9 k-points) on 4 vCPUs (AMD EPYC), summing to 52 min.", "r²SCAN+rVV10 single point, 100 runs: from 7 s (30 atoms, 12 k-points) to 22 s (30 atoms, 32 k-points) on 16 vCPUs (AMD EPYC), summing to 18 min.", "r²SCAN DFPT permittivity and Born charges with their ground state (6 atoms, 200 k-points, 864-point k-mesh for the density and further k-points of its own for the field's response): 77 s on 16 vCPUs (AMD EPYC).", "phono3py and FourPhonon, phonon Boltzmann transport with three-phonon scattering and randomly sampled four-phonon processes, after a fit of force constants to given forces (6 atoms, 2,090 three-phonon q-points): 4.2 min on 16 vCPUs (AMD EPYC).", "Together these used 9.8 vCPU-hours."]}}